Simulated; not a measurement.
{"formula": "BaNd2CuO5", "space_group": "P4/mbm", "property": "relaxed structure and ground state", "method": {"name": "r²SCAN+D3", "program": "our DFT code", "in_general": "The crystal is relaxed with density functional theory in our DFT code, a plane-wave PAW code, using r²SCAN+D3, with spin. That is r²SCAN, a meta-GGA functional, with the D3(BJ) correction for dispersion forces. DFT starts from a learned potential's guess (PET-MAD or PET-OMat) where that lies near the starting structure, and from the starting structure too where the guess goes far. A few collinear magnetic orders are tried wherever a moment survives, and the relaxation keeps the starting symmetry unless such an order lowers it. All this is at 0 K, for perfectly ordered crystals, without zero-point energy, spin–orbit coupling or a Hubbard U. D3 adds an attraction between pairs of atoms, whose strength goes by their elements and their numbers of neighbours. It is used with Becke–Johnson damping and without its three-body term. D4 has one, but its pair terms differ too, since they depend on charges and have other fitted numbers. In the binding between layers, chains or molecules, that difference outweighed the triples in about half of 38 crystals that we compared. For some elements the pairs' strength can change abruptly with the number of neighbours, which put steps of up to 75 meV per atom in the energies of their measured crystals as we scaled the cells. Such steps turned up with Cr, Mn, Fe, Co, Ni, Ge, Mo, Tc, Ru, Pd, In, Sn, W, Re, Tl and Pb, though seldom with some of them.", "caveats": ["Holding 4f in the core leaves false steps in formation energy. Beyond La's own error against measurement, our sesquioxides in plain r²SCAN are bound too weakly by 0.4 eV for each Pr, 0.25 for Nd and 0.1 for Sm, and too strongly by up to 0.1 for Tb to Er and 0.2 for Tm.", "The steps are smaller in alloys. The energy above competing phases mostly cancels these steps. A frozen 4f shell overstates the lanthanides' contraction. In our r²SCAN tests against measured cells, insulators' volumes were typically 2% too large with Pr or Nd and 1 to 2% too small with Dy to Tm, against 0.5% too large with Y, La or Lu.", "Our PAW files hold the 4f electrons of Nd in the core, as those of a trivalent ion, so its 4f moments and levels are left out unless a method treats that shell by name."]}, "notes": ["Nd is calculated as trivalent, with its 4f electrons held in the core, so their moment and levels are left out. Its PAW file is pslibrary's, regenerated by Quantum ESPRESSO 7.5's atomic code with an added f projector that was set by agreement with VASP.", "Holding 4f in the core leaves false steps in formation energy. Beyond La's own error against measurement, our sesquioxides in plain r²SCAN are bound too weakly by 0.4 eV for each Pr, 0.25 for Nd and 0.1 for Sm, and too strongly by up to 0.1 for Tb to Er and 0.2 for Tm. Gd's and Lu's, with 4f in the valence, are 0.15 and 0.2 too weak on that scale. The steps are smaller in alloys. The energy above competing phases mostly cancels these steps. A frozen 4f shell overstates the lanthanides' contraction. In our r²SCAN tests against measured cells, insulators' volumes were typically 2% too large with Pr or Nd and 1 to 2% too small with Dy to Tm, against 0.5% too large with Y, La or Lu."], "structure": {"cell": {"a": 6.696, "c": 5.805}, "sites": [["Ba", "2a", 0, 0, 0], ["Nd", "4h", 0.172, 0.672, 0.5], ["Cu", "2d", 0, 0.5, 0], ["O", "2b", 0, 0, 0.5], ["O", "8k", 0.3609, 0.8609, 0.241]], "relaxed_in": "r²SCAN+D3", "starting_structure": "a measured one from the Crystallography Open Database", "before_relaxation": {"space_group": "P4/mbm", "cell": {"a": 6.703, "c": 5.819}, "sites": [["Ba", "2a", 0, 0, 0], ["Nd", "4h", 0.1739, 0.6739, 0.5], ["Cu", "2d", 0, 0.5, 0], ["O", "2b", 0, 0, 0.5], ["O", "8k", 0.362, 0.862, 0.237]]}}, "values": {"volume_Å3_per_atom": 14.46, "density_g_per_cm3": 7.26, "formation_energy_eV_per_atom": -2.906, "band_gap_eV": 1.55, "least_direct_gap_eV": 2.49, "magnetic_order_without_4f_moments": "ferromagnetic", "net_spin_moment_without_4f_moments_μB_per_formula_unit": 1.0, "largest_atomic_spin_moment_without_4f_moments_μB": 0.61}, "measured": ["Measured at an unlisted temperature: a = 6.703 Å and c = 5.819 Å (Monatshefte für Chemie 117, 465, 1986; COD 2002119). The relaxed volume is 0.5% smaller. In the measured cell, the relaxed fractional coordinates put every atom within 0.03 Å of its measured place."], "notes_on_the_results": {"notes": ["Relaxed BaNd₂CuO₅: space group P4/mbm, 18 atoms in the primitive cell, 14.46 Å³ per atom, 7.26 g/cm³", "Neighbours: Ba has 10 O (2 at 2.90 and 8 at 2.94 Å). Nd has 8 O (2 at 2.34, 2 at 2.48 and 4 at 2.58 Å). Cu has 4 O at 1.92 Å [CuO₄ square, angles 87 to 93°]. O1 has 4 Nd at 2.48 Å and 2 Ba at 2.90 Å. O2 has 1 Cu at 1.92 Å, 3 Nd (1 at 2.34 and 2 at 2.58 Å) and 2 Ba at 2.94 Å. The shortest Nd–Nd distance is 3.26 Å, Nd–Cu 3.33 Å, Ba–Cu 3.35 Å and Ba–Nd 3.82 Å.", "Formation energy: −2.906 eV per atom, from bcc Ba (space group Im-3m), double hcp Nd (space group P6_3/mmc), fcc Cu (space group Fm-3m) and O₂ molecules.", "Magnetism: undecided, since the lowest states are too close to rank with confidence. One has opposed spins and no net moment, and the results here are for another, which is ferromagnetic, with a net moment of 1.00 μB per formula unit (μ₀M = 0.090 T). The moments within atomic spheres, whose radii are about 0.4 of each atom's shortest bond and so grow with it, are Cu 0.61, O2 0.10 μB. Nd's 4f moment is left out, since its 4f electrons are held in the core.", "No state is clearly lower than this one, of those found from nine collinear starts. On the structure relaxed from parallel spins, rougher runs with fewer k-points give the states these energies in meV per Cu, by the share of Cu–Cu pairs that are opposed: all at 4.73 Å, all at 5.81 Å and none at 6.70 Å, −0.1; parallel, 0; half at 4.73 Å, all at 5.81 Å and all at 6.70 Å, +0.4; half at 4.73 Å, none at 5.81 Å and half at 6.70 Å, +0.5. With the full k-points, and relaxed only where that promised a gain, the best other state lies 0.1 meV per Cu lower. That is within these runs' error, and here parallel spins are shown. The gap depends on the order: in r²SCAN+D3 and on the same k-points, the other state, with opposed spins and no net moment, has a gap that is 0.13 eV wider. The list leaves out further states, from +0.6 up.", "Band gap (r²SCAN+D3): 1.55 eV, from the top of the valence bands at M in the majority spin to the bottom of the conduction bands at a point near k = (0.3, 0.27, 0.5) in the other. The least direct gap within one spin is 2.49 eV, at Γ. Here k is in the reciprocal axes of the conventional cell."]}, "run_times": {"this_calculation": ["The learned potential PET-OMat, first guess at the structure, which DFT may not use (18 atoms): 7 s on 4 vCPUs (AMD EPYC).", "Our DFT code, r²SCAN+D3 single point, 12 runs: from 6 s (18 atoms, 36 k-points, light settings) to 57 s (36 atoms, 16 k-points, spin-polarised, light settings) on 4 vCPUs, summing to 4.3 min.", "Our DFT code, r²SCAN+D3 single point (36 atoms, 72 k-points, spin-polarised): 19 s on 16 vCPUs (AMD EPYC).", "Our DFT code, r²SCAN+D3 relaxation (18 atoms, 36 k-points, spin-polarised, 5 steps): 11 s on 16 vCPUs (Intel Xeon).", "Our DFT code, r²SCAN+D3 single point with band energies, 3 runs (18 atoms, 144 k-points, spin-polarised): from 9 s (bands at 10 k-points) to 15 s (bands at 44 k-points) on 16 vCPUs (AMD EPYC), summing to 35 s.", "s-dftd3, D3 dispersion energies at several volumes (18 atoms): 1 s on 4 vCPUs (Intel Xeon).", "Together these used 35 vCPU-minutes."]}}